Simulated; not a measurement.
{"formula": "C4H8AgNO3S2", "space_group": "P2_1/c", "property": "orbital make-up of the electronic states", "method": {"name": "r²SCAN+rVV10, with Löwdin's projections of the states", "program": "our DFT code", "known_error": "In our tests on 61 crystals, our DFT code and VASP agreed within 0.05 eV on a centre and 1 point on a share nine times in ten, but another choice of orbitals often changes a share by 10 to 60% of itself, and typically moves a centre by 0.1 eV, or by 0.3 for an early metal's d and 0.7 for a metal's p."}, "notes": ["Our DFT code projects the states on free atoms' orbitals, made orthogonal by Löwdin's method, and our own script averages over energy, so counts and shares are approximate.", "A shell's centre is the mean energy of the middle 80% of its filled states, over all its element's atoms, and its marks are the means around their 10% and 90% points. Its count includes its share of the bonds, so a formally empty shell has one too.", "Energies are from the valence-band top, and states are counted down to −12 eV. A shell may have gaps between its marks, so its centre is a mean and needn't be a level. Weight in a distant band can pull a mark far out, and the centre too.", "The shares of the highest filled and the lowest empty state are means over any states that are degenerate with them. Those within 0.3 eV can differ, since a flatter band nearby can outweigh that state.", "The rest of the states lies in shells that aren't named, such as most elements' outer s, or in no orbital, as between the atoms. At the lowest empty state it is so large that the named shells are a poor description. Most metals' empty p shells aren't projected on, so their neighbours' counts and shares take in part of that weight.", "The remaining notes are on the crystal's structure and ground state.", "r²SCAN+rVV10 puts Cu's and Ag's filled d levels too high, so such a compound's gap is typically 0.6 to 1.1 eV too narrow, and can close."], "caution": "Some of these results are doubtful; see the notes after them.", "structure": {"cell": {"a": 6.729, "b": 7.774, "c": 17.143, "beta": 113.03}, "sites": [["Ag", "4e", 0.2166, 0.0128, 0.0027], ["C", "4e", 0.0162, 0.1716, 0.3552], ["C", "4e", 0.1448, 0.6327, 0.1053], ["C", "4e", 0.1774, 0.5093, 0.6985], ["C", "4e", 0.3655, 0.7112, 0.1537], ["O", "4e", 0.1857, 0.7168, 0.8738], ["O", "4e", 0.4678, 0.7168, 0.4867], ["O", "4e", 0.4916, 0.1643, 0.6209], ["N", "4e", 0.3864, 0.7201, 0.9124], ["H", "4e", 0.0457, 0.6286, 0.2108], ["H", "4e", 0.0822, 0.6746, 0.0389], ["H", "4e", 0.1702, 0.108, 0.3897], ["H", "4e", 0.1544, 0.1298, 0.1963], ["H", "4e", 0.1655, 0.493, 0.1059], ["H", "4e", 0.2443, 0.556, 0.7639], ["H", "4e", 0.428, 0.6729, 0.2204], ["H", "4e", 0.4795, 0.6721, 0.1263], ["S", "4e", 0.0861, 0.1027, 0.8552], ["S", "4e", 0.3714, 0.5553, 0.6529]], "relaxed_in": "r²SCAN+rVV10", "starting_structure": "a measured one from the Crystallography Open Database"}, "values": {"filled_shells": {"Ag 4d": {"electrons_per_atom": 9.8, "centre_eV": -2.96, "lower_mark_eV": -4.3, "upper_mark_eV": -1.6}, "C 2p": {"electrons_per_atom": 3.1, "centre_eV": -5.9, "lower_mark_eV": -9.5, "upper_mark_eV": -3.4}, "O 2p": {"electrons_per_atom": 4.5, "centre_eV": -3.94, "lower_mark_eV": -9.0, "upper_mark_eV": -1.1}, "N 2p": {"electrons_per_atom": 1.8, "centre_eV": -8.64, "lower_mark_eV": -8.9, "upper_mark_eV": -8.0}, "H 1s": {"electrons_per_atom": 0.7, "centre_eV": -6.23, "lower_mark_eV": -11.0, "upper_mark_eV": -3.3}, "S 3p": {"electrons_per_atom": 3.9, "centre_eV": -3.9, "lower_mark_eV": -7.7, "upper_mark_eV": -1.1}}, "shares_within_0.3_eV_of_the_valence_band_top_percent": {"S 3p": 43, "Ag 4d": 35, "O 2p": 12, "C 2p": 2, "H 1s": 1, "the rest": 6}, "shares_within_0.3_eV_of_the_conduction_band_bottom_percent": {"O 2p": 41, "N 2p": 28, "S 3p": 8, "C 2p": 3, "H 1s": 2, "Ag 4d": 1, "the rest": 17}, "shares_of_the_highest_filled_state_percent": {"S 3p": 48, "Ag 4d": 34, "O 2p": 9, "C 2p": 3, "H 1s": 1, "the rest": 6}, "shares_of_the_lowest_empty_state_percent": {"S 3p": 33, "O 2p": 6, "C 2p": 5, "N 2p": 5, "H 1s": 3, "Ag 4d": 3, "the rest": 44}}, "ground_state": {"method": "r²SCAN+rVV10", "program": "our DFT code", "energy_above_hull_meV_per_atom": 391, "magnetic_order": "none"}, "notes_on_the_results": {"notes": ["What a shell has below the lowest energy that is counted, as in the 2s bands of N, O and F, is left out, so its count can be short. That limit may run through a band here, so the marks and centres of H 1s may depend on it."]}, "run_times": {"this_property": ["Our DFT code, r²SCAN+rVV10 single point with density of states (76 atoms, 48 k-points, 252-point k-mesh for the density of states): 5.2 min on 16 vCPUs (AMD EPYC)."]}}